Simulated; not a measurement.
{"formula": "Mn3SnC", "space_group": "Pm-3m", "property": "magnetic ground state among collinear orders", "method": {"name": "r²SCAN", "program": "dft", "known_error": "On metals of V to Ni other than oxides and halides in our tests, it told rightly whether a magnet has a net moment or is an antiferromagnet in 82 of 96, made strong magnets' net moments 14% too large on average, and gave moments to 13 of 22 that have no magnetic order."}, "notes": ["The moments are spins alone, and a site's is that within a sphere whose radius is about 0.4 of its atom's shortest bond.", "The values with spin–orbit coupling rest on a further run, with no atom moved and the spins started along c. All the others leave it out.", "r²SCAN can give a metal moments that are too large, or that the real one lacks, and can choose the wrong order.", "r²SCAN's large moments on Mn made several metals' volumes over 5% too large in our tests."], "caution": "Some of these results are doubtful; see the notes after them.", "values": {"magnetic_order": "antiferromagnetic", "kind_of_order_is_decided_in_this_method": true, "net_moment_μB_per_formula_unit": 0.0, "site_moments_μB": {"Mn": [3.04, -3.04], "Sn": [0.03, -0.03]}, "with_spin_orbit": {"sizes_of_spin_moments_μB": {"Mn": 3.05}}, "without_it_on_the_same_k_points": {"sizes_of_spin_moments_μB": {"Mn": 3.05}}, "list_of_orders": [{"order": "the ground state's order (spins opposed in half of the Mn–Mn pairs at 2.93 Å and all of the bridged Mn–Mn pairs at 4.14 Å)", "energy_meV_per_magnetic_atom": -71}, {"order": "spins opposed in 2/3 of the Mn–Mn pairs at 2.93 Å and none of the bridged Mn–Mn pairs at 4.14 Å", "energy_meV_per_magnetic_atom": -61}, {"order": "spins opposed in 2/3 of the Mn–Mn pairs at 2.93 Å and 1/3 of the bridged Mn–Mn pairs at 4.14 Å", "energy_meV_per_magnetic_atom": -35}, {"order": "parallel spins", "energy_meV_per_magnetic_atom": 0}]}, "measured": ["The measured ordered moment of its Mn atoms is 2.3 ± 0.1 μB, the larger of two different Mn moments, at 6 K, by neutron diffraction, on a powder (Dias et al., arXiv:1502.04448, 2015). The order that was measured isn't listed here, so this moment says nothing for or against the calculated order.", "An ordered moment that is measured by neutrons includes the orbital part, and in an antiferromagnet is lowered by zero-point fluctuations of the spins, while a calculated one is the spin within a sphere.", "Measured: saturation moment per atom 0.42 μB (perovskite, ferromagnetic, per Mn atom).", "Measured: saturation moment per atom 0.234 μB (cubic antiperovskite, powder, 5 K, SQUID magnetization)."], "structure": {"cell": {"a": 4.092}, "sites": [["Mn", "3c", 0, 0.5, 0.5], ["Sn", "1a", 0, 0, 0], ["C", "1b", 0.5, 0.5, 0.5]], "relaxed_in": "r²SCAN", "starting_structure": "a calculated one from the Materials Project"}, "ground_state": {"method": "r²SCAN", "program": "dft", "energy_above_hull_meV_per_atom": 0}, "notes_on_the_results": {"notes": ["By their coarse meshes of k-points, the list's energies can be several meV off.", "Spins are opposed in half of the Mn–Mn pairs at 2.89 Å and in all at 4.09 Å. The spins form alternating (111) layers, 2.4 Å apart.", "This is the lowest state found from five collinear starts. The list's distances and energies, per Mn, are from rougher runs with fewer k-points, on the structure relaxed from parallel spins. With the two compared states relaxed and with the full k-points, this state lies 86 meV per Mn below parallel spins. The list leaves out further states, from −23 up.", "In its magnetic order, a distortion strains the crystal by up to 2.9%, which is averaged out in the structure that is given."]}}